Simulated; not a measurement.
{"formula": "C6H12CuN2O4", "space_group": "P2_1/c", "property": "refractive index and optical absorption", "method": {"name": "r²SCAN+rVV10 by independent particles, moved to HSE06's gap, without excitons, local fields, phonons or spin–orbit coupling", "program": "dft", "known_error": "We have no test on magnets, and in our tests on 54 other crystals with direct gaps over 1.2 eV, it missed the refractive index measured below the gap by 3% on average."}, "notes": ["The onsets share the error of HSE06's gap. In our tests on nine magnetic oxides of copper, HSE06's gap was always wider than the measured one, by 1.4 eV on average.", "Coordinates of k are in the reciprocal axes of the conventional cell.", "The remaining notes are on the crystal's structure and ground state.", "r²SCAN binds monovalent Cu in oxides too weakly against divalent Cu and the metal, by about 0.1 eV for each Cu atom in our test against measurement. So it makes Cu₂O unstable against CuO and Cu, though the real one is stable.", "Without a U, the gap in r²SCAN+rVV10 of a compound with moments on an open d shell can be several times too narrow.", "r²SCAN+rVV10 can choose the wrong magnetic order, or give one to a crystal that really has none."], "caution": "Some of these results are doubtful; see the notes after them.", "structure": {"cell": {"a": 7.763, "b": 5.737, "c": 8.949, "beta": 90.22}, "sites": [["N", "4e", 0.1978, 0.154, 0.8978], ["H", "4e", 0.1437, 0.2369, 0.8076], ["H", "4e", 0.2187, 0.0335, 0.5175], ["H", "4e", 0.3439, 0.23, 0.0865], ["H", "4e", 0.3702, 0.6142, 0.4411], ["H", "4e", 0.3978, 0.0102, 0.7614], ["H", "4e", 0.4105, 0.1184, 0.4226], ["Cu", "2a", 0, 0, 0], ["C", "4e", 0.1848, 0.7334, 0.2857], ["C", "4e", 0.3022, 0.5422, 0.3442], ["C", "4e", 0.2993, 0.1806, 0.4862], ["O", "4e", 0.04, 0.751, 0.3537], ["O", "4e", 0.2326, 0.6368, 0.6834]], "relaxed_in": "r²SCAN+rVV10", "starting_structure": "a measured one from the Crystallography Open Database"}, "values": {"refractive_index_at_long_wavelengths": 1.63, "electronic_permittivity": 2.65, "refractive_index_at_589_nm": 1.65, "refractive_index_at_589_nm_by_polarisation": {"at 43° from c": 1.58, "along b": 1.61, "at 42° from a": 1.74}, "birefringence_at_long_wavelengths": 0.147, "birefringence_at_589_nm": 0.161, "abbe_number": 53, "onset_of_direct_absorption_at_1_per_μm_eV": 4.15, "onset_above_band_gap_eV": 0.03, "onset_of_direct_absorption_at_10_per_μm_eV": 5.5, "direct_absorption_at_589_nm_per_μm": 0, "efficiency_of_an_ideal_solar_cell_0.5_μm_thick_by_direct_absorption_percent": 0.0}, "ground_state": {"method": "r²SCAN+rVV10", "program": "dft", "energy_above_hull_meV_per_atom": 153, "magnetic_order": "antiferromagnetic", "kind_of_order_is_decided_in_this_method": false}, "notes_on_the_results": {"notes": ["Every transition is moved up by 2.29 eV, which makes the least direct gap 4.13 eV, as in HSE06. That is also its band gap, to within 0.02 eV.", "The transition across r²SCAN+rVV10's least direct gap, at a point near k = (0.26, 0.28, −0.42), is forbidden or nearly so: its Kane energy 2|p|²/m is under 0.01 eV. No transition at that point up to 3.0 eV higher has a mean Kane energy of 1 eV.", "Some polarisation reaches 1 per μm at 4.13 eV, but from 5.01 to 5.44 eV none does, and only at 5.55 eV do they all. The first polarisation lies at 28° from a and the last at 41° from a, 69° apart. In between, the strongest absorption falls back to 0.00 per μm, at 4.68 eV.", "Up to 11 eV, the mean ε₂, smoothed by 0.1 eV, has 5 peaks, of which the lowest in energy and the most prominent are 0.12 at 4.9 eV, 0.47 at 5.6 eV, 2.4 at 6.3 eV and 1.5 at 9.2 eV.", "The shift exceeds the gap that it corrects, so the strength of the absorption near the edge is uncertain. Where that absorption is strong, the index is uncertain too, even at long wavelengths. In a magnet one shift for all transitions is crude, and those within an ion's own shell, which colour many such crystals, are missing. Local fields, which are strong in a molecule or a molecular ion, would lower the index most along its bonds, and can halve the birefringence, though they hardly changed a carbonate's.", "A weaker band lies below the main absorption, and the onset at 1 per μm may be either's.", "The remaining notes are on the crystal's structure and ground state.", "Its volume ends 6% smaller than in the measured structure from which it began. The calculation leaves out thermal and zero-point expansion.", "The magnetic order is undecided, since the lowest states are too close to rank with confidence.", "The gap depends on the order: in r²SCAN+rVV10 and on the same k-points, another state, with a net moment of 1.0 μB per formula unit, has a gap that is 0.07 eV narrower."]}, "run_times": {"this_property": ["HSE06 single point with band energies (50 atoms, 24 k-points, bands at 6 k-points, spin-polarised): 68 s on 16 vCPUs (AMD EPYC).", "r²SCAN+rVV10 single point with independent-particle optics (50 atoms, 100 k-points, 50-point k-mesh for the optics, 196 bands, k·p interpolation between the k-points, spin-polarised): 91 s on 16 vCPUs (Intel Xeon).", "r²SCAN+rVV10 single point with independent-particle optics (50 atoms, 100 k-points, 1 k-point for the optics, 62 empty bands, spin-polarised): 80 s on 16 vCPUs (AMD EPYC).", "Together these used 64 vCPU-minutes."]}}